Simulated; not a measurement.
{"formula": "Rb5Pu2O8(O2)2", "space_group": "P-1", "property": "magnetic ground state among collinear orders", "method": {"name": "r²SCAN", "program": "dft", "known_error": "On compounds of Ce, Yb and the actinides in our tests, it told rightly whether a magnet has a net moment or is an antiferromagnet in 29 of 41, and gave moments to 30 of 43 that have no magnetic order."}, "notes": ["The moments are spins alone, and a site's is that within a sphere whose radius is about 0.4 of its atom's shortest bond.", "A label such as O1 counts that element's sites, in the structure's order.", "The values with spin–orbit coupling rest on a further run, with no atom moved and the spins started along c. All the others leave it out. A small change in an actinide's spin doesn't show that the coupling matters little.", "A partly filled 5f shell has several states in r²SCAN, and a calculation can end in one that is up to 0.1 eV per atom above the lowest, with another gap and another ranking of the magnetic orders.", "The moments on plutonium are the spins alone, without the orbital moment, which opposes the spin and is usually as large or larger. The real moments on plutonium, and their order, may be quite different, or they may vanish.", "r²SCAN puts the filled 5f levels of plutonium too high and the empty ones too low, so the real gap may be much wider than r²SCAN's, as it was by 1.5 to 2 eV in our tests of three dioxides."], "caution": "Some of these results are doubtful; see the notes after them.", "values": {"magnetic_order": "ferromagnetic", "kind_of_order_is_decided_in_this_method": false, "net_moment_μB_per_formula_unit": 1.0, "magnetisation_T": 0.028, "site_moments_μB": {"Pu": 0.97, "O1": -0.06, "O2": -0.05, "O3": -0.04, "O4": -0.04, "O5": -0.32, "O6": -0.03}, "with_spin_orbit": {"sizes_of_spin_moments_μB": {"Pu": 0.9, "O": {"from": 0.03, "to": 0.32}}, "net_spin_moment_μB_per_formula_unit": 0.89}, "without_it_on_the_same_k_points": {"sizes_of_spin_moments_μB": {"Pu": 0.97, "O": {"from": 0.03, "to": 0.32}}, "net_spin_moment_μB_per_formula_unit": 1.0}, "list_of_orders": [{"order": "spins opposed in none of the Pu–Pu pairs at 5.27 Å, none at 6.25 Å and all at 6.72 Å", "energy_meV_per_magnetic_atom": -0.2}, {"order": "spins opposed in none of the Pu–Pu pairs at 5.27 Å, all at 6.25 Å and all at 6.72 Å", "energy_meV_per_magnetic_atom": -0.2}, {"order": "spins opposed in all of the Pu–Pu pairs at 5.27 Å, none at 6.25 Å and all at 6.72 Å", "energy_meV_per_magnetic_atom": -0.1}, {"order": "spins opposed in all of the Pu–Pu pairs at 5.27 Å, all at 6.25 Å and all at 6.72 Å", "energy_meV_per_magnetic_atom": -0.1}, {"order": "parallel spins", "energy_meV_per_magnetic_atom": 0}]}, "structure": {"cell": {"a": 6.724, "b": 7.555, "c": 9.345, "alpha": 79.07, "beta": 85.71, "gamma": 64.07}, "sites": [["Rb", "1a", 0, 0, 0], ["Rb", "2i", 0.0518, 0.7318, 0.5085], ["Rb", "2i", 0.4578, 0.276, 0.2432], ["Pu", "2i", 0.5001, 0.2447, 0.735], ["O", "2i", 0.2803, 0.4803, 0.7831], ["O", "2i", 0.2698, 0.9925, 0.3119], ["O", "2i", 0.2929, 0.1624, 0.6872], ["O", "2i", 0.2853, 0.6857, 0.2104], ["O", "2i", 0.5305, 0.0735, -0.0108], ["O", "2i", 0.4847, 0.4108, 0.4999]], "relaxed_in": "r²SCAN", "starting_structure": "a calculated one from the Alexandria database"}, "ground_state": {"method": "r²SCAN", "program": "dft", "energy_above_hull_meV_per_atom": 67}, "notes_on_the_results": {"notes": ["By their coarse meshes of k-points, the list's energies can be several meV off.", "The lowest orders that were compared lie within 1 meV per magnetic atom of each other, so in this method the crystal would order only below about 10 K, if at all, unless other pairs of spins couple more strongly.", "The crystal's relaxation moved far from the starting structure.", "The magnetic order is undecided, since the lowest states are too close to rank with confidence. One of them has opposed spins and no net moment, and the values are for another.", "No state is clearly lower than this one, of those found from 18 collinear starts. The list's distances and energies, per Pu, are from rougher runs with fewer k-points, on the structure relaxed from parallel spins. With the full k-points, and relaxed only where that promised a gain, the best other state lies 0.2 meV per Pu lower. That is so slight that parallel spins are shown by convention. The gap depends on the order: in r²SCAN and on the same k-points, another state, with opposed spins and no net moment, has a gap that is 0.07 eV wider. The list leaves out further states, from 0.0 up."]}}